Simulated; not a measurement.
{"formula": "Na2NiRh2Se6", "space_group": "C2/m", "property": "spin–orbit splittings at the band edges", "method": {"name": "r²SCAN with spin–orbit coupling", "program": "dft", "known_error": "In our tests on 11 semiconductors with no atom heavier than tellurium, r²SCAN's split-off energies were typically 5% under the measured ones (in Carrier and Wei, arXiv:cond-mat/0403409), while its gaps are usually too narrow, and its spin splittings have had only one test against measurement (Sakano et al., arXiv:1205.3005)."}, "notes": ["The bands, and so the gap, were made self-consistent with spin–orbit coupling, with no atom moved.", "The crystal has an inversion, which with time reversal keeps every level twofold, so no band's spins are split.", "Coordinates of k are in the reciprocal axes of the conventional cell."], "caution": "The crystal's structure or ground state is in some doubt; see the notes after the results.", "structure": {"cell": {"a": 6.38, "b": 11.047, "c": 7.084, "beta": 107.7}, "sites": [["Na", "4g", 0, 0.167, 0], ["Ni", "2c", 0, 0, 0.5], ["Rh", "4h", 0, 0.3322, 0.5], ["Se", "4i", 0.2599, 0, 0.3125], ["Se", "8j", 0.225, 0.1619, 0.6859]], "relaxed_in": "r²SCAN", "starting_structure": "a calculated one from the Alexandria database"}, "values": {"r²SCAN_gap_without_the_coupling_eV": 0.49, "r²SCAN_gap_with_the_coupling_eV": 0.35, "valence_top_at": "Γ", "conduction_bottom_at": "near k = (0.26, 0.77, 0.23)", "valence_spin_splitting_meV": 0, "valence_spin_splitting_coefficient_α_eV_Å": 0, "conduction_spin_splitting_meV": 0, "conduction_spin_splitting_coefficient_α_eV_Å": 0}, "ground_state": {"method": "r²SCAN", "program": "dft", "energy_above_hull_meV_per_atom": 20, "magnetic_order": "none"}, "notes_on_the_results": {"notes": ["Without the coupling, neither edge is a threefold level that lies clear of the other bands, so no split-off energy is given.", "The remaining notes are on the crystal's structure and ground state.", "In r²SCAN, a gap as narrow as this crystal's is often half the real one, or less."]}, "run_times": {"this_property": ["r²SCAN+SOC single point with band energies (11 atoms, 63 k-points, with a search for the band edges over many further k-points): 18 s on 16 vCPUs (AMD EPYC)."]}}